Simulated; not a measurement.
{"formula": "YbAgGe", "space_group": "P-62m", "property": "the elastic constants, and the bulk, shear and Young's moduli, in a hybrid", "method": {"name": "small strains in a hybrid, starting from the crystal as relaxed in HSEsol", "program": "dft", "run_in": "HSEsol", "in_general": "The crystal is strained slightly along each independent direction, in the hybrid that relaxed it and its own magnetic order. Each cell's atoms are relaxed on a coarse k-mesh, and r²SCAN's change of stress on a fine one corrects for that, except in a magnetic or correlated insulator, or where a strain nearly closes r²SCAN's gap. The moduli are Hill's means at 0 K. The DFT code relaxes the crystal and each strained cell's atoms, and gives the stresses. Our own scripts combine them and fit the constants."}, "caution": "Some of these results are doubtful; see the notes after them.", "structure": {"cell": {"a": 6.995, "c": 4.38}, "sites": [["Yb", "3f", 0.4269, 0, 0], ["Ag", "3g", 0.7606, 0, 0.5], ["Ge", "1a", 0, 0, 0], ["Ge", "2d", "1/3", "2/3", 0.5]], "relaxed_in": "HSEsol", "starting_structure": "a measured one from the Crystallography Open Database"}, "values": {"bulk_modulus_in_GPa": 70, "shear_modulus_in_GPa": null, "Young's_modulus_in_GPa": null}, "notes_on_the_results": {"notes": ["There are no reliable elastic constants in HSEsol. The stiffness against some strain depends too strongly on the k-mesh. With 96 k-points on the coarse mesh in place of 45, the bulk and shear moduli are 69.6 and 35.5 GPa, and single strains' stiffnesses move by up to 63%.", "A linear fit to the stresses all the same gives, in GPa, C₁₁ = 104, C₁₂ = 47.7, C₁₃ = 58.7, C₃₃ = 94.3, C₄₄ = 49.0 (atoms relaxed under strains of about 2%, x along a and y in the plane of a and b). Hill's mean of those gives a bulk modulus of 70.3 GPa and a shear modulus of 31.9 GPa. These numbers may be far off, and don't count as results.", "Of them, the bulk modulus does hold on both meshes."], "on_the_method": {"caveats": ["There are no reliable elastic constants in HSEsol. The stiffness against some strain depends too strongly on the k-mesh. With 96 k-points on the coarse mesh in place of 45, the bulk and shear moduli are 69.6 and 35.5 GPa, and single strains' stiffnesses move by up to 63%."]}}, "run_times": {"this_calculation": ["r²SCAN relaxation in a fixed cell for the elastic constants, 5 runs (9 atoms, 1,053 k-points): from 51 s to 4.4 min (both of those: 5 steps) on 16 vCPUs, summing to 13 min.", "HSEsol relaxation in a fixed cell for the elastic constants, 4 runs (9 atoms, 45 k-points): from 84 s (4 steps) to 8.9 min (5 steps) on 16 vCPUs, summing to 16 min.", "r²SCAN single point for the elastic constants, 10 runs (9 atoms): from 11 s (45 k-points) to 71 s (1,053 k-points) on 4 vCPUs (AMD EPYC), summing to 5.2 min.", "r²SCAN single point for the elastic constants, 2 runs (9 atoms, 1,053 k-points): 58 s to 1.9 min each on 16 vCPUs.", "HSEsol single point for the elastic constants, 4 runs (9 atoms, 96 k-points): 88 s to 3.4 min each on 16 vCPUs (Intel Xeon), summing to 9.5 min.", "Together these used 11 vCPU-hours."]}}